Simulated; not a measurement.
{"material": "amorphous SiO₂/largely crystalline HfO₂ with an oxide layer of 50% U and 50% Zr", "family": "dipole layers between amorphous silica and largely crystalline hafnia", "design": {"dopant": "U", "codopant": "Zr", "share": 50}, "added_cations_1e14_per_cm2": {"U": 3.63, "Zr": 3.63}, "method": "Learned potentials made this structure. NEP89 quenched the two films, and PET-MAD relaxed them, and then, with every mass set to 25 u, melted the middle of the stack at 5000 K, held it at 3200 K for 4.5 ps, cooled it to 1400 K in 9 ps and then to 100 K, and relaxed it. r²SCAN at 500 eV (PAW, Γ point, dipole correction) then relaxed it for up to 12 steps, towards 0.12 eV/Å. Atoms tagged 0 stayed where the potentials put them, and those tagged 2 moved as one body. The undoped stacks' and crystalline oxides' values were calculated beforehand in the DFT code, with the same PAW files. A threshold shift is the vacuum step of a blank, which is the same stack with a layer of HfO₂, less this stack's.", "check_against_measurements": "This method missed its check: for six elements, differences between mean shifts were 0.32 V off, where 0.25 was allowed and predicting no change gives 0.44. That supports a large change's direction, and not its size. The other quantities are unchecked. No measured shift was compared for U. No measured shift was compared for Zr.", "limits": "There is no silicon channel, gate metal or fixed charge, and the layer was put at the interface by hand. The potentials have no explicit long-range electrostatics. PET-MAD's energies favour large dipoles more than r²SCAN's do, so it probably exaggerates differences between layers. The slab's free faces can set its gap. The melt's height is fixed by an assumed volume for each oxide, which the added thickness mostly repeats.", "note": "This is one small glass. Its step scatters from glass to glass by 0.6 to 1.2 V, depending on the layer, so only the mean of many is a prediction. A state's shares are as the DFT code divides it among the atoms, and another division would give other shares.", "zero_of_the_shifts": "The blank only adds HfO₂ to HfO₂, which should shift nothing, yet its vacuum step lies 0.26 ± 0.05 V from that of the stack with no layer, for an unknown cause. So the zero of these shifts is unsure by about that much, and those from the blank were mostly more negative than the measured ones. This layer's mean shift is negative from the blank and positive from the stack with no layer, so the calculation doesn't show which way it moves a threshold.", "threshold_shift_of_all_cells_V": {"mean": -0.184, "standard_error": 0.067, "cells": 123, "mean_from_the_stack_with_no_layer": 0.084}, "r2SCAN": {"vacuum_step_hafnia_less_silica_eV": -1.427, "slab_gap_eV": 1.783, "highest_filled_state_shares": {"O": 0.95, "Si": 0.0, "Hf": 0.05, "U": 0.0, "Zr": 0.0}, "lowest_empty_state_shares": {"O": 0.11, "Si": 0.0, "Hf": 0.0, "U": 0.89, "Zr": 0.0}, "threshold_shift_V": -0.144, "largest_force_left_eV_per_angstrom": 0.108, "dopants": {"U": {"effective_coordination_number": 3.98, "oxygen_bond_angstrom": 1.981, "share_of_its_oxygens_on_Si": 0.18, "share_of_its_oxygens_on_Hf": 0.47}, "Zr": {"effective_coordination_number": 5.79, "oxygen_bond_angstrom": 2.107, "share_of_its_oxygens_on_Si": 0.18, "share_of_its_oxygens_on_Hf": 0.73}}, "Si_O_Si_bridges": 43, "oxygens_on_one_Si": 10, "O_O_bonds": 0}, "structure_from_the_learned_potentials": {"cell_angstrom": [10.5, 10.5, 30.0], "elements": "O Si Si O O Si Si O O Si O O O O O O Si Si O O O O O Si O O O O O Si O O Si Si Si O O O O O Si O Si O O Si O Si O O O O O O Si Si Si O Si O Si O O O O O Si Si Si O O O O O O O Hf O O Hf Hf O Hf O Hf O O Hf O O O Hf O O Hf O Hf O O Hf O O O O Hf O O O Hf Hf O O O Hf O Hf O Hf O O O Hf O Hf O Hf O O O Hf O O Hf O O Hf O Hf O O O Hf O O O O U O U O O O O O O O O Zr O Zr O O O O O O Zr O U Zr U O", "tags": "0111011010010010000011001111000001011000110100110100011000110100110110001221211212112121121222211112112222122112222121112112211212111221221121221111111111111111111111111111", "positions_angstrom": [[3.617, 1.126, 7.532], [9.246, 0.762, 14.931], [8.815, 1.824, 12.192], [8.867, 1.233, 10.667], [2.63, 7.328, 5.705], [6.663, 4.734, 11.048], [2.497, 1.599, 11.551], [6.095, 4.151, 5.942], [6.535, 4.57, 12.654], [1.507, 3.139, 6.328], [9.418, 0.23, 6.159], [1.892, 8.426, 10.057], [2.141, 4.634, 6.089], [0.182, 6.115, 6.151], [6.076, 3.332, 10.398], [10.441, 2.784, 5.996], [6.279, 2.517, 6.133], [1.749, 6.162, 6.481], [7.219, 9.412, 7.011], [8.988, 1.961, 8.082], [2.267, 10.471, 11.695], [9.442, 9.693, 15.308], [2.459, 2.173, 5.431], [8.832, 9.543, 7.112], [7.642, 3.851, 14.939], [4.748, 8.309, 11.41], [9.662, 6.888, 11.206], [1.125, 4.497, 12.879], [9.32, 8.074, 6.716], [2.61, 7.685, 8.801], [4.846, 8.746, 6.472], [6.202, 2.205, 7.731], [6.778, 5.261, 6.933], [10.101, 7.935, 12.325], [9.443, 6.507, 7.087], [0.685, 0.474, 9.642], [7.315, 2.098, 12.698], [1.699, 2.822, 7.923], [9.465, 6.393, 8.719], [7.808, 2.2, 5.681], [0.396, 3.765, 11.685], [5.889, 6.106, 10.681], [3.26, 8.761, 6.249], [0.236, 4.678, 10.351], [5.09, 1.649, 5.416], [9.194, 1.832, 6.457], [3.205, 1.706, 10.085], [1.192, 9.776, 10.657], [9.324, 9.931, 8.61], [8.16, 4.905, 10.505], [3.969, 6.852, 9.115], [2.619, 8.9, 7.726], [6.53, 4.688, 8.432], [10.156, 1.698, 15.895], [6.801, 3.309, 13.659], [3.077, 2.262, 8.559], [6.088, 8.315, 7.378], [6.265, 6.781, 6.888], [9.498, 5.709, 10.166], [9.446, 3.308, 12.212], [3.602, 1.123, 5.901], [5.091, 0.186, 12.994], [8.343, 5.433, 6.588], [1.749, 6.509, 8.089], [6.589, 8.759, 14.392], [8.756, 8.094, 13.207], [5.746, 3.326, 8.81], [9.603, 0.877, 9.267], [5.172, 7.423, 10.112], [5.972, 8.356, 9.011], [3.092, 10.142, 5.398], [4.138, 3.494, 8.659], [0.882, 7.408, 13.156], [0.332, 7.942, 22.578], [0.381, 9.693, 24.533], [6.136, 2.444, 17.33], [1.746, 9.692, 23.058], [2.007, 9.36, 16.751], [4.652, 2.374, 19.81], [6.995, 2.685, 23.077], [0.463, 8.169, 20.412], [5.584, 0.94, 22.588], [0.43, 3.146, 16.995], [4.0, 7.396, 14.076], [9.587, 4.436, 24.169], [3.59, 4.424, 19.001], [8.439, 9.689, 24.598], [0.499, 4.302, 20.298], [9.748, 6.902, 15.271], [8.107, 4.435, 22.79], [6.389, 4.802, 18.79], [6.995, 6.186, 23.076], [3.182, 9.69, 24.592], [8.441, 6.189, 24.598], [1.746, 2.691, 23.055], [6.516, 9.631, 20.923], [5.444, 7.859, 20.503], [8.606, 5.229, 17.5], [4.253, 6.155, 20.637], [6.998, 9.687, 23.072], [1.604, 9.746, 20.948], [5.094, 0.01, 18.356], [5.625, 2.685, 24.549], [5.58, 4.435, 22.59], [1.745, 6.192, 23.058], [2.861, 7.942, 22.774], [9.038, 7.783, 20.12], [8.11, 7.937, 22.785], [9.585, 7.938, 24.168], [5.306, 4.36, 20.401], [9.048, 7.828, 17.548], [5.581, 7.931, 22.589], [8.44, 2.685, 24.602], [9.587, 0.938, 24.167], [5.626, 6.184, 24.549], [3.539, 2.939, 14.722], [0.33, 4.44, 22.577], [6.087, 1.102, 20.368], [3.064, 2.123, 12.968], [6.727, 6.131, 20.974], [0.382, 2.691, 24.534], [4.002, 2.71, 17.856], [6.816, 2.811, 20.998], [4.328, 4.439, 24.17], [5.625, 9.688, 24.539], [6.849, 4.445, 16.67], [10.19, 10.005, 19.331], [2.864, 0.939, 22.772], [1.599, 2.684, 20.971], [4.329, 7.938, 24.17], [6.704, 7.793, 18.925], [3.743, 8.467, 19.62], [1.089, 1.016, 19.928], [2.86, 4.444, 22.774], [0.381, 6.189, 24.535], [7.968, 6.069, 19.297], [0.335, 0.945, 22.576], [4.33, 0.938, 24.169], [3.154, 4.911, 14.495], [7.245, 9.641, 16.93], [8.112, 0.938, 22.782], [4.212, 6.16, 15.832], [3.183, 2.69, 24.585], [3.183, 6.192, 24.59], [3.985, 7.137, 17.535], [4.596, 9.6, 15.68], [4.524, 9.074, 13.432], [0.986, 4.975, 18.405], [8.249, 9.358, 18.696], [5.44, 2.743, 14.339], [9.196, 4.904, 20.27], [2.541, 1.049, 18.603], [1.182, 7.56, 18.643], [10.436, 9.313, 11.547], [1.929, 6.59, 16.107], [1.133, 2.407, 11.286], [6.293, 6.259, 15.847], [0.151, 6.414, 17.143], [7.68, 0.696, 19.178], [2.906, 6.361, 19.103], [4.049, 1.457, 16.17], [2.313, 3.062, 16.569], [7.676, 1.104, 15.164], [4.664, 4.303, 16.52], [9.567, 0.94, 13.334], [0.186, 4.695, 15.79], [6.06, 0.758, 16.188], [0.068, 2.56, 18.956], [8.15, 8.03, 15.185], [1.225, 5.815, 14.332], [3.525, 9.638, 17.627], [1.432, 6.205, 20.834]]}, "structure_after_r2SCAN": {"cell_angstrom": [10.5, 10.5, 30.0], "elements": "O Si Si O O Si Si O O Si O O O O O O Si Si O O O O O Si O O O O O Si O O Si Si Si O O O O O Si O Si O O Si O Si O O O O O O Si Si Si O Si O Si O O O O O Si Si Si O O O O O O O Hf O O Hf Hf O Hf O Hf O O Hf O O O Hf O O Hf O Hf O O Hf O O O O Hf O O O Hf Hf O O O Hf O Hf O Hf O O O Hf O Hf O Hf O O O Hf O O Hf O O Hf O Hf O O O Hf O O O O U O U O O O O O O O O Zr O Zr O O O O O O Zr O U Zr U O", "tags": "0111011010010010000011001111000001011000110100110100011000110100110110001221211212112121121222211112112222122112222121112112211212111221221121221111111111111111111111111111", "positions_angstrom": [[3.617, 1.126, 7.532], [9.322, 0.738, 14.818], [8.922, 1.852, 12.14], [8.977, 1.292, 10.621], [2.63, 7.328, 5.705], [6.606, 4.736, 11.068], [2.517, 1.581, 11.53], [6.095, 4.151, 5.942], [6.407, 4.488, 12.659], [1.507, 3.139, 6.328], [9.418, 0.23, 6.159], [1.928, 8.426, 10.062], [2.141, 4.634, 6.089], [0.182, 6.115, 6.151], [6.086, 3.327, 10.39], [10.441, 2.784, 5.996], [6.279, 2.517, 6.133], [1.749, 6.162, 6.481], [7.219, 9.412, 7.011], [8.988, 1.961, 8.082], [2.266, 10.455, 11.677], [9.469, 9.65, 15.181], [2.459, 2.173, 5.431], [8.832, 9.543, 7.112], [7.707, 3.794, 14.794], [4.739, 8.355, 11.342], [9.953, 6.726, 11.205], [1.28, 4.702, 12.456], [9.32, 8.074, 6.716], [2.61, 7.685, 8.801], [4.846, 8.746, 6.472], [6.202, 2.205, 7.731], [6.778, 5.261, 6.933], [10.161, 7.952, 12.209], [9.443, 6.507, 7.087], [0.753, 0.476, 9.54], [7.391, 2.071, 12.571], [1.699, 2.822, 7.923], [9.465, 6.393, 8.719], [7.808, 2.2, 5.681], [0.426, 3.751, 11.532], [5.815, 6.1, 10.722], [3.26, 8.761, 6.249], [0.081, 4.442, 10.106], [5.09, 1.649, 5.416], [9.194, 1.832, 6.457], [3.232, 1.696, 10.079], [1.21, 9.789, 10.586], [9.324, 9.931, 8.61], [8.113, 5.018, 10.619], [3.969, 6.852, 9.115], [2.619, 8.9, 7.726], [6.53, 4.688, 8.432], [10.234, 1.684, 15.764], [6.827, 3.203, 13.576], [3.077, 2.262, 8.559], [6.088, 8.315, 7.378], [6.265, 6.781, 6.888], [9.498, 5.648, 10.128], [9.547, 3.341, 12.269], [3.602, 1.123, 5.901], [5.132, 0.226, 12.794], [8.343, 5.433, 6.588], [1.749, 6.509, 8.089], [6.554, 8.711, 14.114], [8.748, 8.118, 13.003], [5.746, 3.326, 8.81], [9.654, 0.886, 9.219], [5.168, 7.417, 10.085], [5.972, 8.356, 9.011], [3.092, 10.142, 5.398], [4.138, 3.494, 8.659], [0.944, 7.601, 13.122], [0.418, 8.098, 22.231], [0.467, 9.849, 24.186], [6.125, 2.517, 17.208], [1.833, 9.847, 22.711], [2.048, 9.539, 16.46], [4.648, 2.525, 19.636], [7.082, 2.84, 22.73], [0.475, 8.308, 20.088], [5.67, 1.095, 22.241], [0.381, 3.253, 16.76], [3.987, 7.473, 13.921], [9.673, 4.592, 23.822], [3.634, 4.564, 18.713], [8.526, 9.845, 24.251], [0.518, 4.455, 20.002], [9.68, 6.888, 15.033], [8.193, 4.59, 22.443], [6.414, 4.974, 18.485], [7.082, 6.342, 22.729], [3.268, 9.845, 24.245], [8.527, 6.345, 24.251], [1.832, 2.846, 22.708], [6.633, 9.782, 20.529], [5.481, 7.984, 20.195], [8.705, 5.095, 17.239], [4.287, 6.312, 20.325], [7.085, 9.842, 22.725], [1.64, 9.866, 20.605], [5.141, 0.162, 18.11], [5.712, 2.841, 24.202], [5.666, 4.59, 22.243], [1.832, 6.347, 22.711], [2.948, 8.098, 22.427], [9.009, 7.986, 19.855], [8.196, 8.092, 22.438], [9.672, 8.094, 23.821], [5.353, 4.524, 20.11], [8.974, 7.706, 17.361], [5.667, 8.086, 22.242], [8.526, 2.84, 24.255], [9.674, 1.094, 23.82], [5.712, 6.339, 24.202], [3.592, 3.001, 14.642], [0.416, 4.596, 22.23], [6.155, 1.275, 20.016], [3.106, 2.122, 12.929], [6.782, 6.301, 20.623], [0.469, 2.847, 24.187], [3.949, 2.781, 17.711], [6.909, 2.968, 20.632], [4.415, 4.595, 23.823], [5.711, 9.843, 24.192], [6.889, 4.43, 16.477], [10.169, 10.133, 19.044], [2.95, 1.095, 22.425], [1.673, 2.848, 20.641], [4.415, 8.094, 23.823], [6.678, 7.921, 18.6], [3.761, 8.618, 19.297], [1.057, 1.164, 19.712], [2.946, 4.599, 22.427], [0.468, 6.345, 24.188], [8.018, 6.218, 18.891], [0.421, 1.1, 22.229], [4.416, 1.094, 23.822], [3.21, 4.948, 14.258], [7.26, 9.687, 16.678], [8.199, 1.093, 22.435], [4.275, 6.194, 15.591], [3.269, 2.846, 24.238], [3.269, 6.348, 24.242], [4.013, 7.229, 17.246], [4.679, 9.728, 15.473], [4.484, 9.165, 13.288], [1.049, 5.077, 18.11], [8.217, 9.464, 18.474], [5.532, 2.528, 14.319], [9.274, 5.201, 19.97], [2.548, 1.142, 18.41], [1.184, 7.685, 18.322], [10.396, 9.314, 11.375], [1.954, 6.672, 15.843], [1.128, 2.34, 11.289], [6.35, 6.268, 15.633], [0.193, 6.482, 16.843], [7.743, 0.858, 18.785], [2.917, 6.48, 18.8], [4.01, 1.49, 16.067], [2.286, 3.139, 16.383], [7.769, 1.121, 15.037], [4.676, 4.301, 16.231], [9.665, 0.909, 13.232], [0.268, 4.74, 15.452], [6.071, 0.886, 15.981], [0.033, 2.706, 18.731], [8.112, 8.037, 14.973], [1.318, 5.855, 14.052], [3.536, 9.776, 17.398], [1.488, 6.362, 20.508]]}, "run_times": ["melt and quench of 2 cells with the learned potential PET-MAD, 64 runs (172 atoms): 4,223 to 6,069 s each on 4 vCPUs (AMD EPYC).", "r²SCAN relaxation, 127 runs (172 atoms): 439 to 5,403 s each on 16 vCPUs (AMD EPYC, Intel Xeon).", "HSE06 single point, 4 runs (172 atoms): 706 to 1,193 s each on 16 vCPUs (AMD EPYC, Intel Xeon)."]}